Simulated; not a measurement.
{"formula": "Sc6IrAl5", "space_group": "Cmmm", "property": "electric field gradients and quadrupole couplings", "method": {"name": "r²SCAN", "program": "dft", "known_error": "These runs use's own PAW data, which differ from the ground state's."}, "notes": ["The gradients are for atoms at rest. Vzz is the tensor's principal value of largest size. A coupling is the size of eQVzz/h, for the isotope's tabulated quadrupole moment Q (Stone, IAEA, INDC(NDS)-0833, 2021). A site's number counts its element's sites in the structure's order.", "Spin–orbit coupling is left out, which can move the gradients at and beside Ir. In our tests it moved some heavy elements' by next to nothing, and Bi's in Bi₂Se₃ by over half."], "caution": "Some of these results are doubtful; see the notes after them.", "structure": {"cell": {"a": 4.744, "b": 14.216, "c": 6.64}, "sites": [["Sc", "4k", 0, 0, 0.2454], ["Sc", "8n", 0, 0.3379, 0.2453], ["Ir", "2b", 0.5, 0, 0], ["Al", "2c", 0.5, 0, 0.5], ["Al", "4i", 0, 0.1684, 0], ["Al", "4j", 0, 0.1706, 0.5]], "relaxed_in": "r²SCAN", "starting_structure": "a calculated one from the Alexandria database"}, "values": {"sites": {"Sc1": {"Vzz_1e21_V_per_m2": -2.53, "asymmetry": 0.27, "isotope": "45Sc", "quadrupole_coupling_size_MHz": 13.4, "highest_NQR_line_MHz": 2.86}, "Sc2": {"Vzz_1e21_V_per_m2": -1.96, "asymmetry": 0.05, "isotope": "45Sc", "quadrupole_coupling_size_MHz": 10.4, "highest_NQR_line_MHz": 2.24}, "Ir": {"Vzz_1e21_V_per_m2": 6.23, "asymmetry": 0.13, "Vzz_axis": "along b", "isotope": "191Ir", "quadrupole_coupling_size_MHz": 123, "highest_NQR_line_MHz": 61.7}, "Al1": {"Vzz_1e21_V_per_m2": 0.72, "asymmetry": 0.3, "isotope": "27Al", "quadrupole_coupling_size_MHz": 2.57, "highest_NQR_line_MHz": 0.757}, "Al2": {"Vzz_1e21_V_per_m2": -0.22, "asymmetry": 0.8, "isotope": "27Al", "quadrupole_coupling_size_MHz": 0.779, "highest_NQR_line_MHz": 0.213}, "Al3": {"Vzz_1e21_V_per_m2": -0.09, "asymmetry": 0.03, "isotope": "27Al", "quadrupole_coupling_size_MHz": 0.304, "highest_NQR_line_MHz": 0.091}}}, "ground_state": {"method": "r²SCAN", "program": "dft", "energy_above_hull_meV_per_atom": 45, "magnetic_order": "none"}, "notes_on_the_results": {"notes": ["At Ir, a coarser mesh of k-points changes the gradient by 5%.", "By Löwdin's projections in the DFT code, Ir's d orbitals hold 8.01 electrons, and dxy + dx²−y² − (dxz + dyz)/2 − dz² is +0.01, with z along the axis of Vzz. These counts move charge from anions to cations, so they compare only between sites with like neighbours, and to about 0.03 electron. A positive imbalance makes Vzz more positive, but uneven p orbitals, which aren't counted, often outweigh it.", "The gradient at Ir is less sure than the known error says.", "At Sc1, Sc2, Al1, Al2 and Al3, a coarser mesh of k-points may change the gradient by up to a quarter, or by 0.04 × 10²¹ V/m² where it is small."]}, "run_times": {"this_property": ["r²SCAN single point with electric field gradients (12 atoms, 900 k-points): 90 s on 4 vCPUs (Intel Xeon).", "r²SCAN single point with electric field gradients on a coarser k-mesh as a check (12 atoms, 384 k-points): 35 s on 4 vCPUs (Intel Xeon).", "r²SCAN single point (12 atoms, 384 k-points): 38 s on 4 vCPUs (AMD EPYC).", "Together these used 11 vCPU-minutes."]}}